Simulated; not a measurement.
{"formula": "Ba2TmAg5S6", "space_group": "C2/m", "property": "relaxed structure and formation energy", "method": {"name": "r²SCAN", "program": "our DFT code", "known_error": "On compounds of trivalent lanthanides with 4f in the core in our tests, it missed measured volumes by 1.5% and five formation enthalpies by 0.1 eV per atom on average. Its competing phases and elements may have used any of our builds. Put on one zero, their energies agreed within 0.13 meV per atom in nine of ten, but about one magnetic run in fifty ended in another state."}, "notes": ["A learned potential took the relaxation's first steps, and DFT finished it. No distortion of lower symmetry was looked for, except any that an order of spins or orbitals brings, so the crystal may be unstable against one.", "The hull is built from a list of measured and predicted phases of these elements, in the same method. Most of those were relaxed by a learned potential and then loosely by DFT, which in a few left the potential's cell as it was.", "A label such as Ag1 counts that element's sites, in the structure's order.", "Our list of phases has no other structure of this formula, so none was compared.", "Tm is calculated as trivalent, with its 4f electrons held in the core, so their moment and levels are left out. Its PAW file is pslibrary's, regenerated with an added f projector that was set by agreement with VASP.", "Holding 4f in the core leaves false steps in formation energy from one lanthanide to the next. The energy above the hull mostly cancels these steps. A frozen 4f shell overstates the lanthanides' contraction. In our r²SCAN tests against measured cells, insulators' volumes were typically 2% too large with Pr or Nd and 1 to 2% too small with Dy to Tm, against 0.5% too large with Y, La or Lu. Tm's empty 4f level may really lie below the conduction band, and narrow the gap.", "r²SCAN puts Cu's and Ag's filled d levels too high, so such a compound's gap is typically 0.6 to 1.1 eV too narrow, and can close."], "values": {"formation_energy_eV_per_atom": -1.237, "energy_above_hull_meV_per_atom": 0, "band_gap_eV": 1.67, "gap_is_direct": false, "least_direct_gap_eV": 1.83, "density_g_per_cm3": 6.04, "volume_Å3_per_atom": 23.08, "magnetic_order_without_4f_moments": "none", "dimensions_of_bonding": 3, "is_polar": false, "nearest_neighbours_Å": {"Ag–S": 2.39, "Tm–S": 2.74, "Ba–S": 3.16}, "neighbours": {"Ag1": "2 S at 2.39 Å (180° apart) and 6 Ag (2 at 2.81 and 4 at 2.96 Å)", "Ag2": "4 S (2 at 2.57, 1 at 2.58 and 1 at 2.70 Å) and 1 Ag at 2.81 Å [AgS₄, with angles of 100, 102, 108 and 121°]", "Ag3": "4 S (1 at 2.59, 2 at 2.64 and 1 at 2.87 Å) and 2 Ag at 2.96 Å [AgS₄, with angles of 90, 97, 104 and 127°]", "Ba": "7 S (2 at 3.16, 3 at 3.19 and 2 at 3.29 Å)", "Tm": "6 S (2 at 2.74 and 4 at 2.77 Å) [TmS₆ octahedron, angles 83 to 97°]", "S1": "1 Ag at 2.58 Å, 2 Tm at 2.77 Å and 3 Ba (1 at 3.19 and 2 at 3.29 Å)", "S2": "5 Ag at 2.39 to 2.87 Å and 2 Ba at 3.19 Å", "S3": "3 Ag (2 at 2.57 and 1 at 2.59 Å), 1 Tm at 2.74 Å and 2 Ba at 3.16 Å"}, "shortest_distances_of_other_pairs_Å": {"Ag–Tm": 3.51, "Ag–Ba": 3.78}, "lowest_mixture_of_other_formulas": [{"formula": "BaAg2S2", "space_group": "R-3", "share_of_atoms": 0.417, "formation_energy_eV_per_atom": -1.079, "structure_is_from": "our own calculations"}, {"formula": "BaAg8S5", "space_group": "P2_1/m", "share_of_atoms": 0.333, "formation_energy_eV_per_atom": -0.473, "structure_is_from": "the Materials Project"}, {"formula": "BaTm2S4", "space_group": "Pnma", "share_of_atoms": 0.25, "formation_energy_eV_per_atom": -2.491, "structure_is_from": "the Materials Project"}], "energy_above_that_mixture_meV_per_atom": -7}, "structure": {"cell": {"a": 13.922, "b": 4.158, "c": 11.213, "beta": 95.3}, "sites": [["Ag", "2a", 0, 0, 0], ["Ag", "4i", 0.0185, 0, 0.2514], ["Ag", "4i", 0.3561, 0, 0.0445], ["Ba", "4i", 0.2547, 0, 0.7021], ["Tm", "2d", 0, 0.5, 0.5], ["S", "4i", 0.1231, 0, 0.4539], ["S", "4i", 0.1589, 0, 0.1008], ["S", "4i", 0.4124, 0, 0.2709]], "relaxed_in": "r²SCAN", "before_relaxation": {"source": "a guess, made by putting other elements into another crystal's structure, and relaxing or resizing it with learned potentials", "space_group": "C2/m", "cell": {"a": 13.983, "b": 4.182, "c": 11.205, "beta": 95.18}, "sites": [["Ag", "2a", 0, 0, 0], ["Ag", "4i", 0.0172, 0, 0.255], ["Ag", "4i", 0.3547, 0, 0.0442], ["Ba", "4i", 0.2545, 0, 0.7029], ["Tm", "2d", 0, 0.5, 0.5], ["S", "4i", 0.1229, 0, 0.4538], ["S", "4i", 0.1575, 0, 0.0999], ["S", "4i", 0.4122, 0, 0.2706]]}}, "notes_on_the_results": {"notes": ["Through its 2 S, Ag1 shares corners with 8 Ag (Ag–S–Ag 67 to 139°) and 4 Ba. Through its 4 S, Ag2 shares edges with 3 Ba and 2 Tm, and corners with 8 Ag (Ag–S–Ag 67 to 154°) and 3 Ba. Through its 4 S, Ag3 shares edges with 2 Ag and 3 Ba, and corners with 10 Ag (Ag–S–Ag 72 to 154°), 2 Ba and 1 Tm. Through its 7 S, Ba shares faces with 2 Ba, edges with 6 Ag, 2 Ba and 3 Tm, and corners with 7 Ag and 2 Tm. Through its 6 S, Tm shares edges with 4 Ag, 6 Ba and 2 Tm, and corners with 2 Ag and 4 Ba.", "The formation energy is relative to fcc Ag, bcc Ba, hcp Tm (taken without spin, though weak 5d moments would lower that metal by about 25 meV per atom in r²SCAN with 4f frozen) and orthorhombic S₈.", "The BaAg₂S₂ in the mixture lies 27 meV per atom below a measured form, which is in space group P-3m1 (COD 1509711).", "The relaxed crystal is itself among the listed phases, one built by analogy with a form of Ba₂YAg₅S₆.", "No moments survive from a start with parallel spins.", "The band gap is indirect, from Γ to the zone-boundary point k = (1, 0, −0.5). The least direct gap lies at Γ. Here k is in the reciprocal axes of the conventional cell."]}, "run_times": {"relaxation_and_ground_state": ["The learned potential PET-OMat, first guess at the structure, which DFT may not use (14 atoms): 12 s on 4 vCPUs (AMD EPYC).", "Our DFT code, r²SCAN single point (14 atoms, 36 k-points, spin-polarised): 27 s on 4 vCPUs (Intel Xeon).", "Our DFT code, r²SCAN single point (14 atoms, 144 k-points): 10 s on 16 vCPUs (Intel Xeon).", "Our DFT code, r²SCAN relaxation (14 atoms, 36 k-points, 6 steps): 13 s on 16 vCPUs (Intel Xeon).", "Our DFT code, r²SCAN single point with band energies (14 atoms, 36 k-points, bands at 78 k-points): 13 s on 16 vCPUs (Intel Xeon).", "Our DFT code, r²SCAN single point with band energies (14 atoms, 36 k-points, bands at 29 k-points): 22 s on 4 vCPUs (Intel Xeon).", "Together these used 14 vCPU-minutes."]}}